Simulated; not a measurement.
{"formula": "Mg30MnVO32", "space_group": "P4/mmm", "property": "refractive index and optical absorption", "method": {"name": "r²SCAN+U by independent particles, moved to HSE06's gap, without excitons, local fields, phonons or spin–orbit coupling", "program": "dft", "known_error": "We have no test on magnets, and in our tests on 54 other crystals with direct gaps over 1.2 eV, it missed the refractive index measured below the gap by 3% on average."}, "notes": ["In a magnet one shift for all transitions is crude, and those within an ion's own shell, which colour many such crystals, are missing.", "The onsets share the error of HSE06's gap. In our tests on 44 magnetic insulators of 3d metals, HSE06 missed the measured gap, mostly an edge of absorption, by 0.7 eV on average, and was usually too wide.", "The remaining notes are on the crystal's structure and ground state.", "In our tests on oxides, the gap in r²SCAN with a U missed measured ones by 0.5 eV on average, and was about as often too wide as too narrow.", "r²SCAN+U can choose the wrong magnetic order, or give one to a crystal that really has none."], "caution": "Some of these results are doubtful; see the notes after them.", "structure": {"cell": {"a": 8.437, "c": 8.437}, "sites": [["Mg", "1a", 0, 0, 0], ["Mg", "1c", 0.5, 0.5, 0], ["Mg", "2e", 0, 0.5, 0.5], ["Mg", "2f", 0, 0.5, 0], ["Mg", "4j", 0.2501, 0.2501, 0], ["Mg", "4k", 0.2505, 0.2505, 0.5], ["Mg", "8s", 0.251, 0, 0.249], ["Mg", "8t", 0.2496, 0.5, 0.2495], ["Mn", "1b", 0, 0, 0.5], ["V", "1d", 0.5, 0.5, 0.5], ["O", "2g", 0, 0, 0.2433], ["O", "2h", 0.5, 0.5, 0.2454], ["O", "4i", 0, 0.5, 0.2486], ["O", "4l", 0.2507, 0, 0], ["O", "4m", 0.2561, 0, 0.5], ["O", "4n", 0.2498, 0.5, 0], ["O", "4o", 0.2462, 0.5, 0.5], ["O", "8r", 0.25, 0.25, 0.2503]], "relaxed_in": "r²SCAN+U (U = 1.7 eV on Mn and 1 eV on V)", "starting_structure": "a calculated one from the Materials Project"}, "values": {"refractive_index_at_long_wavelengths": 1.72, "electronic_permittivity": 2.96, "refractive_index_at_589_nm": 1.74, "birefringence_at_long_wavelengths": 0.001, "birefringence_at_589_nm": 0.001, "abbe_number": 59, "onset_of_direct_absorption_at_1_per_μm_eV": 4.2, "onset_above_band_gap_eV": 0.97, "onset_of_direct_absorption_at_10_per_μm_eV": 6.72, "direct_absorption_at_589_nm_per_μm": 0, "efficiency_of_an_ideal_solar_cell_0.5_μm_thick_by_direct_absorption_percent": 0.0}, "ground_state": {"method": "r²SCAN+U", "program": "dft", "energy_above_hull_meV_per_atom": 10, "magnetic_order": "ferrimagnetic", "kind_of_order_is_decided_in_this_method": false}, "notes_on_the_results": {"notes": ["Every transition is moved up by 0.68 eV, which makes the least direct gap 3.28 eV, as in HSE06. The band gap in HSE06 is 3.23 eV, and without phonons nothing is absorbed between the two. The calculated cell is nearly 32 copies of a smaller one, whose bands it folds together, so the least direct gap here may be an indirect gap of that smaller cell.", "The transition across r²SCAN+U's least direct gap, at Γ in this cell's folded zone, is forbidden or nearly so: its Kane energy 2|p|²/m is under 0.01 eV. The first transition at that point whose mean Kane energy is 1 eV or more lies 3.01 eV higher.", "Direct absorption that is under 1 per μm, but can still matter in a thick piece, begins at the least direct gap of 3.28 eV.", "Some polarisation reaches 1 per μm at 4.19 eV, but from 4.27 to 6.26 eV none does, and only at 6.27 eV do they all. By axis, it is first reached at 4.19 eV across c and 6.27 eV along c. In between, the strongest absorption falls back to 0.03 per μm, at 4.41 eV.", "A weaker band lies below the main absorption, and the onset at 1 per μm may be either's.", "The remaining notes are on the crystal's structure and ground state.", "The lowest calculated mixture of competing phases rests on the fitted energy of Mn, with which that metal's compounds are usually off by 0.1 eV for each of its atoms, and seldom by over 0.3. Alloys and other metal-rich compounds of Mn are left out in r²SCAN+U, and one of them might lower the mixture.", "The magnetic order is undecided, since the lowest states are too close to rank with confidence."]}, "run_times": {"this_property": ["HSE06 single point with band energies (64 atoms, 8 k-points, bands at 2 k-points, spin-polarised): 34 s on 32 vCPUs (AMD EPYC).", "r²SCAN+U single point with independent-particle optics (64 atoms, 150 k-points, 420 bands, k·p interpolation between the k-points, spin-polarised): 2.5 min on 16 vCPUs (AMD EPYC).", "r²SCAN+U single point with independent-particle optics (64 atoms, 150 k-points, 1 k-point for the optics, 98 empty bands, spin-polarised): 3.6 min on 16 vCPUs (Intel Xeon).", "Together these used 2.0 vCPU-hours."]}}